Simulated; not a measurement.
{"material": "Pb(001) on SnO₂(100) (rutile structure)", "family": "metal films on oxides and halides", "design": {"metal": "Pb(001)", "substrate": "SnO2(100)"}, "interface": "Pb(001) on SnO₂(100) (rutile structure)", "metal_structure": "fcc", "model": "A clean film on a clean face, at 0 K. It is strained to a common cell with at least six of its atoms to a layer, and never to a smaller one or a multiple of that, even where the two lattices match, so it usually meets the face at many different sites. The work of adhesion is the work to part them, or twice the metal's surface energy if that is less. The contact angle follows from it by the Young–Dupré equation.", "method": "r²SCAN+rVV10 with PAW at 450 eV, in the DFT code. The learned potential PET-MAD searched for the face's reconstruction and the film's placing, and DFT relaxed the lowest that it found, with the ceramic's lower half held and the film's outer layers rigid. There is no dipole correction. Each material's crystal and surface energy, and an insulator's band edges, were calculated once beforehand, and aren't among this design's timed runs.", "check_against_measurements": {"summary": "The work of adhesion was compared with published wetting, mostly read at second hand (Harding 1970, Ogino 1973, Li 1992, Gladkikh 2015, and others). Nearly all is of liquid drops, whose works were divided by 0.78, the median ratio of the liquids' measured tensions to the calculated surface energies. On 46 pairs, changes were 0.73 J/m² off, against 0.84 for predicting none, but changes of substrate alone were no better than predicting none, and Fe, Co and Ni on silica came out about 1 J/m² too low. So the least change is supported only for a change of metal. A single contact angle, fitted to all pairs, does better, at 0.60. Pairs that reacted in the laboratory were left out, though some are allowed here, such as Ti on MgO. The angle was not scored, and the height and the barrier are unchecked. Three pairs that were found later, on Y₂O₃ and BaTiO₃, were missed by 0.4 to 0.6 J/m², and leave those figures nearly as they are. Only 16 of the listed crystals were compared, so the rest are unchecked, as are films of Sb, Bi and compounds.", "properties": {"work of adhesion": {"bar": "missed, with an error in a change of 0.73 J/m² where at most 0.45 was allowed, and 73% of signs right where 80% were needed", "least_change_taken_as_resolved": "0.8 J/m²"}}, "failed": {"a work of adhesion's change between two substrates": "an error in a change of 0.68 J/m², against a bar of 0.45 and 0.60 for predicting no change"}}, "warnings": ["A barrier below about 1 eV may be no barrier at all, since r²SCAN's Fermi level stops near its own conduction edge, which lies up to 0.8 eV below HSE06's."], "caution": "Some of these results are doubtful; see the notes after them.", "work_of_adhesion_J_per_m2": 0.71, "work_to_part_J_per_m2": 0.71, "work_to_part_before_sides_relax_J_per_m2": 0.84, "work_to_part_by_PET_MAD_J_per_m2": 0.48, "given_back_as_sides_relax_J_per_m2": {"film": 0.04, "ceramic": 0.09}, "contact_angle_degrees": 58, "metal_surface_energy_J_per_m2": 0.47, "ceramic_surface_energy_mean_of_both_faces_J_per_m2": 1.69, "first_layer_above_highest_ceramic_atom_angstrom": 2.16, "first_layer_to_nearest_ceramic_atom": {"Pb–O": {"least_angstrom": 2.44, "mean_angstrom": 2.72, "film_atoms": 6, "film_atoms_near_the_least": 4, "near_means_within_angstrom": 0.35}, "Pb–Sn": {"least_angstrom": 3.49, "mean_angstrom": 3.64, "film_atoms": 6, "film_atoms_near_the_least": 6, "near_means_within_angstrom": 0.35}}, "in_the_top_angstrom_of_a_cell_of_the_bare_face": "1 O", "area_angstrom2": 75.9, "film_principal_strains": [0.0205, 0.0098], "angle_as_laid_between_film_shortest_in_plane_bond_and_face_shortest_repeat_degrees": 26.3, "k_mesh": [4, 3, 1], "electron_barrier_with_HSE06_edges_eV": -0.76, "ceramic_HSE06_gap_on_its_mesh_eV": 2.92, "barrier_range_over_the_middle_atoms_eV": 0.18, "barrier_definition": "The bulk's HSE06 conduction edge, lined up on the electrostatic potential at the slab's middle atoms, less the slab's r²SCAN+rVV10 Fermi level. The range is the span of those atoms' line-ups. That span is between single sites of a thin, relaxed slab, and isn't the mean's error. In 173 test designs the innermost atoms alone moved the mean by at most about 0.25 eV.", "bulk_HSE06_and_r2SCAN_edges_seconds_on_16_CPUs": 33, "structure_relaxed_by_PET_MAD": {"cell_angstrom": [[-4.746, -6.395, 0.0], [9.492, -3.197, 0.0], [0.0, 0.0, 30.393]], "elements": ["O", "O", "O", "O", "O", "Sn", "Sn", "Sn", "Sn", "Sn", "O", "O", "O", "O", "O", "O", "O", "O", "O", "O", "Sn", "Sn", "Sn", "Sn", "Sn", "O", "O", "O", "O", "O", "O", "O", "O", "O", "O", "Sn", "Sn", "Sn", "Sn", "Sn", "O", "O", "O", "O", "O", "O", "O", "O", "O", "O", "Sn", "Sn", "Sn", "Sn", "Sn", "O", "O", "O", "O", "O", "Pb", "Pb", "Pb", "Pb", "Pb", "Pb", "Pb", "Pb", "Pb", "Pb", "Pb", "Pb", "Pb", "Pb", "Pb", "Pb", "Pb", "Pb", "Pb", "Pb", "Pb", "Pb", "Pb", "Pb"], "positions_angstrom": [[0.672, -4.796, 5.5], [5.417, -7.993, 5.5], [0.672, -1.598, 5.5], [5.417, -4.796, 5.5], [0.672, -7.993, 5.5], [4.809, -6.394, 6.531], [0.063, -6.394, 6.531], [4.809, -3.197, 6.531], [0.063, -3.197, 6.531], [-4.683, -6.394, 6.531], [3.701, -4.796, 7.392], [-1.045, -4.796, 7.392], [3.701, -1.598, 7.392], [-1.045, -1.598, 7.392], [3.701, -7.993, 7.392], [1.403, -6.395, 8.046], [-3.343, -6.395, 8.046], [1.403, -3.197, 8.046], [6.149, -6.395, 8.046], [6.149, -3.197, 8.046], [2.372, -4.796, 8.936], [-2.374, -4.796, 8.936], [2.372, -1.599, 8.936], [7.118, -4.796, 8.936], [2.372, -7.994, 8.936], [3.295, -6.395, 9.857], [-1.451, -6.395, 9.857], [3.295, -3.197, 9.857], [-1.451, -3.197, 9.857], [8.041, -3.197, 9.857], [0.958, -4.79, 10.468], [5.699, -7.992, 10.464], [0.961, -1.6, 10.475], [5.696, -4.794, 10.463], [0.958, -7.996, 10.469], [4.728, -6.394, 11.304], [-0.009, -6.394, 11.301], [4.729, -3.2, 11.307], [-0.016, -3.196, 11.31], [9.477, -3.197, 11.303], [3.779, -4.796, 12.267], [-0.955, -4.798, 12.259], [3.79, -1.595, 12.258], [-0.958, -1.597, 12.265], [3.787, -7.996, 12.258], [1.309, -6.396, 12.894], [-3.441, -6.385, 12.895], [1.3, -3.197, 12.917], [6.045, -6.39, 12.886], [6.049, -3.207, 12.898], [2.395, -4.798, 13.731], [-2.356, -4.778, 13.699], [2.386, -1.59, 13.694], [7.138, -4.805, 13.719], [2.384, -8.004, 13.695], [2.935, -6.42, 14.862], [-1.818, -6.387, 14.854], [2.983, -3.172, 14.844], [-1.816, -3.204, 14.861], [7.683, -3.201, 14.858], [7.291, -9.084, 17.354], [5.498, -13.742, 17.448], [8.73, -12.268, 17.229], [11.987, -10.378, 17.384], [10.431, -15.292, 17.429], [3.963, -10.392, 17.273], [4.84, -8.122, 19.704], [3.24, -12.892, 19.754], [6.401, -11.383, 19.681], [9.586, -9.769, 19.761], [7.993, -14.488, 19.735], [11.193, -12.9, 19.718], [7.207, -8.906, 22.416], [5.625, -13.702, 22.416], [8.789, -12.104, 22.416], [11.953, -10.505, 22.416], [10.371, -15.301, 22.416], [4.043, -10.505, 22.416], [4.834, -8.107, 24.893], [3.252, -12.903, 24.893], [6.416, -11.304, 24.893], [9.58, -9.705, 24.893], [7.998, -14.502, 24.893], [11.162, -12.903, 24.893]]}, "structure_relaxed_by_DFT": {"cell_angstrom": [[-4.746, -6.395, 0.0], [9.492, -3.197, 0.0], [0.0, 0.0, 30.393]], "elements": ["O", "O", "O", "O", "O", "Sn", "Sn", "Sn", "Sn", "Sn", "O", "O", "O", "O", "O", "O", "O", "O", "O", "O", "Sn", "Sn", "Sn", "Sn", "Sn", "O", "O", "O", "O", "O", "O", "O", "O", "O", "O", "Sn", "Sn", "Sn", "Sn", "Sn", "O", "O", "O", "O", "O", "O", "O", "O", "O", "O", "Sn", "Sn", "Sn", "Sn", "Sn", "O", "O", "O", "O", "O", "Pb", "Pb", "Pb", "Pb", "Pb", "Pb", "Pb", "Pb", "Pb", "Pb", "Pb", "Pb", "Pb", "Pb", "Pb", "Pb", "Pb", "Pb", "Pb", "Pb", "Pb", "Pb", "Pb", "Pb"], "positions_angstrom": [[0.672, -4.796, 5.5], [5.417, -7.993, 5.5], [0.672, -1.598, 5.5], [5.417, -4.796, 5.5], [0.672, -7.993, 5.5], [4.809, -6.394, 6.531], [0.063, -6.394, 6.531], [4.809, -3.197, 6.531], [0.063, -3.197, 6.531], [-4.683, -6.394, 6.531], [3.701, -4.796, 7.392], [-1.045, -4.796, 7.392], [3.701, -1.598, 7.392], [-1.045, -1.598, 7.392], [3.701, -7.993, 7.392], [1.403, -6.395, 8.046], [-3.343, -6.395, 8.046], [1.403, -3.197, 8.046], [6.149, -6.395, 8.046], [6.149, -3.197, 8.046], [2.372, -4.796, 8.936], [-2.374, -4.796, 8.936], [2.372, -1.599, 8.936], [7.118, -4.796, 8.936], [2.372, -7.994, 8.936], [3.295, -6.395, 9.857], [-1.451, -6.395, 9.857], [3.295, -3.197, 9.857], [-1.451, -3.197, 9.857], [8.041, -3.197, 9.857], [0.948, -4.796, 10.428], [5.684, -7.99, 10.427], [0.947, -1.597, 10.432], [5.684, -4.8, 10.435], [0.95, -8.007, 10.435], [4.724, -6.393, 11.321], [0.009, -6.401, 11.307], [4.729, -3.21, 11.323], [-0.004, -3.196, 11.31], [9.481, -3.196, 11.306], [3.754, -4.798, 12.254], [-0.961, -4.802, 12.212], [3.771, -1.598, 12.207], [-0.978, -1.602, 12.222], [3.76, -8.003, 12.209], [1.314, -6.413, 12.906], [-3.441, -6.377, 12.888], [1.316, -3.19, 12.892], [6.058, -6.412, 12.881], [6.052, -3.216, 12.907], [2.384, -4.803, 13.77], [-2.319, -4.79, 13.691], [2.391, -1.59, 13.666], [7.141, -4.824, 13.709], [2.41, -8.013, 13.699], [3.14, -6.432, 14.778], [-1.673, -6.409, 14.763], [3.072, -3.141, 14.801], [-1.676, -3.216, 14.798], [7.844, -3.23, 14.779], [7.204, -8.963, 17.112], [5.452, -13.684, 16.857], [8.989, -12.178, 16.865], [11.896, -10.356, 17.08], [10.429, -15.268, 16.942], [4.115, -10.348, 16.9], [4.816, -8.001, 19.339], [3.276, -12.829, 19.316], [6.506, -11.419, 19.23], [9.586, -9.649, 19.394], [8.014, -14.416, 19.238], [11.24, -12.951, 19.362], [7.225, -8.891, 21.903], [5.644, -13.687, 21.903], [8.807, -12.088, 21.903], [11.971, -10.49, 21.903], [10.389, -15.286, 21.903], [4.061, -10.49, 21.903], [4.852, -8.092, 24.38], [3.27, -12.888, 24.38], [6.434, -11.289, 24.38], [9.598, -9.69, 24.38], [8.016, -14.486, 24.38], [11.18, -12.888, 24.38]]}, "notes_on_the_results": {"known_limit": "The size of a negative barrier is unsure. Such a value says only that this method finds no barrier, with r²SCAN+rVV10's Fermi level above even HSE06's bulk conduction edge. Electrons can then enter the ceramic and bend its bands over 1 to 3 nm, so the value depends on the depth at which it's read, which here is the middle of a thin slab. On TiO₂ and titanates, and less so on NaTaO₃ and WO₃, a negative value may come more from the line-up than from bending, as it depends on which atoms place the edge. Which atoms place the edge correctly wasn't established."}, "run_times": ["search of a film's placings with PET-MAD (84 atoms): 39 s on 16 vCPUs (AMD EPYC).", "r²SCAN+rVV10 relaxation of a slab, 5 runs (24 to 84 atoms): 44 to 369 s each on 16 vCPUs (AMD EPYC, Intel Xeon).", "r²SCAN+rVV10 levels of a slab (84 atoms): 82 s on 16 vCPUs (AMD EPYC)."]}